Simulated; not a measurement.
{"formula": "C18H16O2", "space_group": "P2_1/c", "property": "relaxed structure and formation energy", "method": {"name": "r²SCAN+rVV10", "program": "dft", "known_error": "On molecular and organic crystals with hydrogen in our tests, none with a Hubbard U, it put 14 formation energies 0.1 eV per atom below their measured enthalpies, and made volumes 5% too small, on average. Its competing phases and elements may have used any of our builds. Put on one zero, their energies agreed within 0.13 meV per atom in nine of ten, but about one magnetic run in fifty ended in another state."}, "notes": ["A learned potential took the relaxation's first steps, and DFT finished it. No distortion of lower symmetry was looked for, except any that an order of spins or orbitals brings, so the crystal may be unstable against one.", "The hull is built from a list of measured and predicted phases of these elements, in the same method. Most of those were relaxed by a learned potential and then loosely by DFT, which in a few left the potential's cell as it was.", "The formation energy leaves out zero-point energy, which matters with so much hydrogen.", "The cohesive energy is relative to free atoms, and not to free molecules.", "An organic compound can lie far above the hull and still keep, since its bonds change only over high barriers.", "The groups are judged by their atoms' distances, and leave out bonds to metals.", "A label such as C1 counts that element's sites, in the structure's order.", "The formation energy is relative to graphite, H₂ molecules and O₂ molecules.", "Our list of phases has no other structure of this formula, so none was compared.", "In a crystal of molecules, the gap in r²SCAN+rVV10 was typically 35 to 45% narrower than by G₀W₀ in our tests."], "values": {"formation_energy_eV_per_atom": -0.109, "energy_above_hull_meV_per_atom": 176, "cohesive_energy_eV_per_atom": 5.16, "band_gap_eV": 2.69, "gap_is_direct": false, "least_direct_gap_eV": 2.71, "density_g_per_cm3": 1.41, "volume_Å3_per_atom": 8.68, "magnetic_order": "none", "covalent_groups_of_non_metals_per_formula_unit": {"C18H16O2": 1}, "dimensions_of_bonding": 0, "is_polar": false, "nearest_neighbours_Å": {"C–H": 1.08, "C–O": 1.22, "C–C": 1.39}, "neighbours": {"C1 and C2": "3 C at 1.39 to 1.51 Å", "C3, C5, C7 and C8": "1 H at 1.08 to 1.09 Å and 2 C at 1.39 to 1.40 Å (C–C–C 120 to 121°)", "C4 and C6": "2 H at 1.09 Å (109 to 110° apart) and 2 C at 1.51 to 1.53 Å (C–C–C 110 to 112°)", "C9": "1 O at 1.22 Å and 2 C at 1.53 Å", "H1, H2, H3, H4, H5, H6, H7 and H8": "1 C at 1.08 to 1.09 Å", "O": "1 C at 1.22 Å"}, "lowest_mixture_of_other_formulas": [{"formula": "CH4", "space_group": "I-43m", "share_of_atoms": 0.417, "formation_energy_eV_per_atom": -0.258, "structure_is_from": "the Materials Project"}, {"formula": "C", "share_of_atoms": 0.417}, {"formula": "H2O", "space_group": "R-3", "share_of_atoms": 0.167, "formation_energy_eV_per_atom": -1.067, "structure_is_from": "the Materials Project"}], "energy_above_that_mixture_meV_per_atom": 176}, "structure": {"cell": {"a": 6.023, "b": 12.646, "c": 8.518, "beta": 105.67}, "sites": [["C", "4e", 0.0551, 0.0201, 0.2588], ["C", "4e", 0.112, 0.6563, 0.5071], ["C", "4e", 0.1202, 0.1582, 0.0799], ["C", "4e", 0.15, 0.5685, 0.8769], ["C", "4e", 0.1803, 0.5264, 0.3175], ["C", "4e", 0.1973, 0.7148, 0.6667], ["C", "4e", 0.2026, 0.0914, 0.2125], ["C", "4e", 0.2632, 0.5943, 0.448], ["C", "4e", 0.3044, 0.6399, 0.8074], ["H", "4e", 0.0073, 0.6144, 0.8988], ["H", "4e", 0.054, 0.7575, 0.6931], ["H", "4e", 0.2388, 0.21, 0.0409], ["H", "4e", 0.257, 0.5373, 0.9922], ["H", "4e", 0.2969, 0.0263, 0.7782], ["H", "4e", 0.3323, 0.7287, 0.1613], ["H", "4e", 0.3854, 0.0905, 0.2752], ["H", "4e", 0.4461, 0.5954, 0.5098], ["O", "4e", 0.487, 0.1351, 0.6383]], "relaxed_in": "r²SCAN+rVV10", "before_relaxation": {"source": "a measured one from the Crystallography Open Database", "space_group": "P2_1/c", "cell": {"a": 6.142, "b": 12.794, "c": 8.632, "beta": 105.27}, "sites": [["C", "4e", 0.058, 0.0209, 0.2553], ["C", "4e", 0.1104, 0.6548, 0.5073], ["C", "4e", 0.1164, 0.1584, 0.0776], ["C", "4e", 0.1557, 0.5662, 0.873], ["C", "4e", 0.1719, 0.5253, 0.319], ["C", "4e", 0.197, 0.7123, 0.6656], ["C", "4e", 0.1995, 0.0929, 0.2084], ["C", "4e", 0.2555, 0.592, 0.448], ["C", "4e", 0.3044, 0.6388, 0.8044], ["H", "4e", 0.0311, 0.6069, 0.8966], ["H", "4e", 0.0701, 0.7499, 0.6913], ["H", "4e", 0.2152, 0.206, 0.0458], ["H", "4e", 0.2461, 0.5354, 0.9749], ["H", "4e", 0.273, 0.0177, 0.7812], ["H", "4e", 0.31, 0.7352, 0.1542], ["H", "4e", 0.3539, 0.0971, 0.2663], ["H", "4e", 0.4134, 0.5947, 0.4964], ["O", "4e", 0.4922, 0.1371, 0.6411]]}}, "measured": ["Measured at 123 K: a = 6.142 Å, b = 12.794 Å, c = 8.632 Å and β = 105.27° (Shibahara et al., The Journal of organic chemistry, 2008; COD 4029583). The relaxed volume is 4.5% smaller. In the measured cell, the relaxed fractional coordinates put every atom but H within 0.07 Å of its measured place, and every H within 0.21 Å. A measured place of H is often rough, above all where it was found with X-rays, which hardly see H and put it too near the atom that it is bonded to."], "notes_on_the_results": {"notes": ["The strongest bonds, judged by their lengths, form separate C₁₈H₁₆O₂ groups, and the shortest contact between those is H–H at 2.22 Å. Between atoms other than H it is C–C at 3.35 Å.", "No moments survive from a start with parallel spins.", "The band gap is indirect, from the zone-boundary point k = (0.5, 0, 0) to a point near k = (0.32, 0, −0.11). At their nearest, the two edges' k-points lie 0.24 Å⁻¹ apart. The least direct gap lies at the zone-boundary point k = (0.5, 0, 0). Here k is in the reciprocal axes of the conventional cell."]}, "run_times": {"relaxation_and_ground_state": ["The learned potential PET-MAD, first guess at the structure, which DFT may not use (72 atoms): 28 s on 4 vCPUs (Intel Xeon).", "r²SCAN+rVV10 single point (72 atoms, 20 k-points, spin-polarised): 19 s on 16 vCPUs (Intel Xeon).", "r²SCAN+rVV10 relaxation, 2 runs (72 atoms): 9 s (72 k-points, 2 steps) and 51 s (20 k-points, 13 steps) on 16 vCPUs.", "r²SCAN+rVV10 single point with band energies, 3 runs (72 atoms, 20 k-points): from 5 s (bands at 10 k-points) to 28 s (bands at 75 k-points) on 16 vCPUs, summing to 54 s.", "Together these used 37 vCPU-minutes."]}}